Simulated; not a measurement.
{"formula": "Ti5CuGa3", "space_group": "P6_3/mcm", "property": "a calculation that gave no result", "of": {"calculation": "magnetocrystalline anisotropy", "settings": {"functional": "r2SCAN", "self-consistent": false}}, "method": {"name": "magnetocrystalline anisotropy, for the crystal as relaxed in r²SCAN", "program": "dft"}, "notes": ["The remaining notes are on the crystal's structure and ground state.", "r²SCAN can give a metal moments that are too large, or that the real one lacks, and can choose the wrong order."], "caution": "The crystal's structure or ground state is in some doubt; see the notes after the results.", "structure": {"cell": {"a": 7.779, "c": 5.35}, "sites": [["Ti", "4d", "1/3", "2/3", 0], ["Ti", "6g", 0.2977, 0, 0.25], ["Cu", "2b", 0, 0, 0], ["Ga", "6g", 0.636, 0, 0.25]], "relaxed_in": "r²SCAN", "starting_structure": "a calculated one from the Alexandria database"}, "ground_state": {"method": "r²SCAN", "program": "dft", "energy_above_hull_meV_per_atom": 43, "magnetic_order": "antiferromagnetic", "kind_of_order_is_decided_in_this_method": false}, "notes_on_the_results": {"notes": ["The anisotropy is not settled, since the spins' response to spin–orbit coupling could not be solved.", "The remaining notes are on the crystal's structure and ground state.", "The magnetic order is undecided, since the lowest states are too close to rank with confidence."]}, "run_times": {"this_calculation": ["r²SCAN single point with force-theorem magnetic anisotropy, stopped by an error (18 atoms, 175 k-points, spin-polarised): 99 s on 16 vCPUs (AMD EPYC)."]}}